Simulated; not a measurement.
{"formula": "CuTe2Cl", "space_group": "P2_1/c", "property": "effective masses", "method": {"name": "r²SCAN+rVV10 without spin–orbit coupling or phonons, as the bare bands' conductivity masses, averaged over each edge's carriers at 300 K", "program": "The DFT code and BoltzTraP2 26.3.1"}, "notes": ["The layers lie in the ab plane.", "A carrier's mass is the harmonic mean over directions.", "The distance to the next band is the least at one k-point, among the states within 0.1 eV of the edge.", "Spin–orbit coupling on its heavy atoms can change the masses markedly.", "Coordinates of k are in the reciprocal axes of the conventional cell.", "The remaining notes are on the crystal's structure and ground state.", "r²SCAN+rVV10 puts Cu's and Ag's filled d levels too high, so such a compound's gap is typically 0.6 to 1.1 eV too narrow, and can close."], "caution": "Some of these results are doubtful; see the notes after them.", "structure": {"cell": {"a": 8.167, "b": 4.976, "c": 12.093, "beta": 117.49}, "sites": [["Cu", "4e", 0.1721, 0.1451, 0.2484], ["Te", "4e", 0.2653, 0.0094, 0.6351], ["Te", "4e", 0.4181, 0.7061, 0.8591], ["Cl", "4e", 0.0887, 0.1038, 0.877]], "relaxed_in": "r²SCAN+rVV10", "starting_structure": "a measured one from the Crystallography Open Database"}, "values": {"electron_mass_mₑ": 0.72, "electron_masses_by_direction_mₑ": {"at 4° from the normal to the ab plane": 0.47, "along b": 0.69, "at 4° from a": 1.7}, "electron_mass_within_layers_mₑ": 0.97, "electron_density_of_states_mass_mₑ": 0.73, "effective_density_of_conduction_states_at_300_K_per_cm3": 1.6e+19, "conduction_bottom_at": "Γ", "distance_to_the_next_conduction_band_eV": 0.34, "hole_mass_mₑ": 1.4, "hole_masses_by_direction_mₑ": {"at 12° from c": 0.82, "along b": 1.4, "at 12° from the normal to the bc plane": 3.5}, "hole_mass_within_layers_mₑ": 1.5, "hole_density_of_states_mass_mₑ": 4.2, "effective_density_of_valence_states_at_300_K_per_cm3": 2.2e+20, "valence_top_at": "near k = (0.1, 0.41, 0.04)", "distance_to_the_next_valence_band_eV": 0.0}, "ground_state": {"method": "r²SCAN+rVV10", "program": "dft", "energy_above_hull_meV_per_atom": 0, "magnetic_order": "none"}, "notes_on_the_results": {"notes": ["The gap of these bands, 0.62 eV, is well under HSE06's with spin–orbit coupling, 1.17, so their edges may be other states than the real ones, or have other shapes.", "The remaining notes are on the crystal's structure and ground state.", "Learned potentials relaxed some other structures of this formula and put them higher, and DFT didn't calculate them, so one may still be lower."], "on_the_method": {"known_error": "These bands' gap is far from HSE06's, which our tests don't cover, and a light band's mass can then be off by a factor of two or more."}}, "run_times": {"this_property": ["r²SCAN+rVV10 single point with band energies, 7 runs (16 atoms, 60 k-points): from 8 s (bands at 1 k-point) to 48 s (bands at 320 k-points) on 16 vCPUs (AMD EPYC), summing to 3.2 min.", "BoltzTraP2, band interpolation and Boltzmann transport (16 atoms, 7 bands, 635 irreducible k-points): 17 s on 4 vCPUs (AMD EPYC).", "Together these used 53 vCPU-minutes."]}}